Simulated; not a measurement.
{"formula": "CsSr2Cr2F11", "space_group": "I4/mmm", "property": "magnetic ground state among collinear orders", "method": {"name": "r²SCAN+U (U = 1 eV on Cr)", "program": "dft", "known_error": "On oxides and halides with a U in our tests, it told rightly whether a magnet has a net moment or is an antiferromagnet in 158 of 184, missed measured ordered moments by 0.3 μB on average, and gave an order to 10 of 11 that really have none. Its competing phases and elements may have used any of our builds. Put on one zero, their energies agreed within 0.13 meV per atom in nine of ten, but about one magnetic run in fifty ended in another state."}, "notes": ["The moments are spins alone, and a site's is that within a sphere whose radius is about 0.4 of its atom's shortest bond.", "In our tests on five chlorides and bromides, the gap in r²SCAN with a U was up to 1.5 eV too narrow. We have tested no fluoride, whose gap may be several eV too narrow."], "caution": "Some of these results are doubtful; see the notes after them.", "values": {"magnetic_order": "antiferromagnetic", "kind_of_order_is_decided_in_this_method": true, "net_moment_μB_per_formula_unit": 0.0, "site_moments_μB": {"Cr": [2.37, -2.37]}, "list_of_orders": [{"order": "spins opposed in all of the Cr–Cr pairs at 3.88 Å, half at 5.47 Å and all at 5.81 Å", "energy_meV_per_magnetic_atom": -9.9}, {"order": "the ground state's order (spins opposed in all of the Cr–Cr pairs at 3.88 Å, all at 5.47 Å and none at 5.81 Å)", "energy_meV_per_magnetic_atom": -9.9}, {"order": "spins opposed in all of the Cr–Cr pairs at 3.88 Å, half at 5.47 Å and half at 5.81 Å", "energy_meV_per_magnetic_atom": -9.9}, {"order": "spins opposed in all of the Cr–Cr pairs at 3.88 Å, none at 5.47 Å and none at 5.81 Å", "energy_meV_per_magnetic_atom": -9.8}, {"order": "parallel spins", "energy_meV_per_magnetic_atom": 0}]}, "structure": {"cell": {"a": 5.815, "c": 14.97}, "sites": [["Cs", "2a", 0, 0, 0], ["Sr", "4d", 0, 0.5, 0.25], ["Cr", "4e", 0, 0, 0.3706], ["F", "2b", 0, 0, 0.5], ["F", "4e", 0, 0, 0.2452], ["F", "16m", 0.2306, 0.2306, 0.3596]], "relaxed_in": "r²SCAN+U (U = 1 eV on Cr)", "starting_structure": "a calculated one, made by putting other elements into a structure from the Materials Project or the Crystallography Open Database and relaxing it with the learned potential PET-OMat"}, "ground_state": {"method": "r²SCAN+U", "program": "dft", "energy_above_hull_meV_per_atom": 2}, "notes_on_the_results": {"notes": ["By their coarse meshes of k-points, the list's energies can be several meV off.", "Spins are opposed in all of the Cr–Cr pairs at 3.88 Å and in all at 5.47 Å. The spins form alternating (001) layers, 3.6 to 3.9 Å apart. The pairs that F bridges at over 140° are Cr–F–Cr at 3.88 Å (180°), all opposed.", "This is the lowest state found from nine collinear starts. The list's distances and energies, per Cr, are from rougher runs with fewer k-points, on the structure relaxed from parallel spins. With the full k-points, and relaxed only where that promised a gain, this state lies 9.9 meV per Cr below parallel spins. Relaxing this order promised next to no gain, so its structure is the one to which the parallel start relaxed. The list leaves out further states, from −0.1 up."]}}